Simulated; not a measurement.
{"formula": "La2GeI2", "space_group": "R-3m", "property": "point defect", "of": {"defect": "N on Ge's site"}, "method": {"name": "HSE06 supercell at one k-point, with the atoms held where r²SCAN+rVV10 left them after a search in PBEsol, and corrected for its size", "program": "VASP 6.6.1, with our DFT code for the band gap and the permittivities, and pydefect 0.10.1 for the correction"}, "notes": ["Charges from +1 to −1 were calculated, in a supercell of 50 atoms whose images lie 11.8 Å apart. There, at one mean-value k-point, away from Γ, VASP relaxed ten defect structures with PBEsol, and then, with r²SCAN+rVV10, the best at each charge that the defect held. A relaxation stops, often at its first step in the second functional, once it is predicted to gain under 4 meV more in the first or 8 meV in the second, and that gain is counted. One that runs out of steps may have up to 50 meV left. The size correction (after Kumagai and Oba) uses a static permittivity of 7 to 35 by axis.", "Only the nearest neighbours are listed, so longer bonds may be left out.", "A shallow level's depth isn't the hybrid's own, since the model takes its mass and permittivity from the study in r²SCAN."], "caution": "Some of these results are doubtful; see the notes after them.", "values": {"host_band_gap_eV": 0.7, "stable_charges": [1, 0], "transition_levels": [{"charges": "+1/0", "above_valence_band_eV": 0.68, "below_conduction_band_eV": 0.02, "kind": "shallow donor"}]}, "structure": {"cell": {"a": 4.47, "c": 32.493}, "sites": [["La", "6c", 0, 0, 0.3851], ["Ge", "3a", 0, 0, 0], ["I", "6c", 0, 0, 0.2183]], "relaxed_in": "r²SCAN+rVV10", "starting_structure": "a measured one from the Crystallography Open Database"}, "ground_state": {"method": "r²SCAN+rVV10", "program": "our DFT code", "energy_above_hull_meV_per_atom": 0, "magnetic_order": "none"}, "notes_on_the_results": {"notes": ["VASP then ran HSE06 on two of the defect's structures and on the perfect cell, with the atoms held. Those are the states that were stable in r²SCAN or might become so, and the hybrid hasn't tested any other charge. The valence-band top is the perfect cell's highest level, moved by r²SCAN's step from its k-point to the true top, and the gap of 0.7 eV is HSE06's by our DFT code. These values leave out spin–orbit coupling, which narrows the ground state's gap by 0.08 eV.", "As the Fermi level rises through the gap, the defect's charge goes from +1 to 0. (+1/0) is shallow: no deeper state of its electron was found, and a hydrogen-like model with a calculated band mass of 0.48 free-electron masses binds it by roughly 0.016 eV. No negative state was found to be stable in the gap.", "Counting from the valence-band top, the study from r²SCAN+rVV10's energies, in the same gap, has (+1/0) shallow, about 0.016 eV from the conduction-band bottom by a hydrogen-like model.", "At a charge of +1, it has 3 La at 2.39 Å, where Ge had 6 La at 3.08 Å (of which 3 La are now 3.65 to 3.78 Å away), and lies 0.8 Å off the site.", "In HSE06 some of the charge is in a band at a charge of 0, so that state is left out.", "Much of the conduction-band bottom lies on La, whose 4f levels r²SCAN+rVV10 misplaces, so the defect's levels are less sure than usual. At a charge of −1 the extra electrons spread widely from each of the search's usual starting structures that settled in PBEsol, whose conduction band lies too low. So three distorted starting structures were relaxed again at a k-point where that band lies 0.24 eV higher. None gave a settled structure with those electrons localised in the gap. A DX centre isn't ruled out.", "These further numbers aren't settled. A state at a charge of 0 isn't counted, since some of the charge is in a band. If it is counted, then by HSE06's own states, at +1 and 0, (+1/0) lies 0.06 eV inside the conduction band. The energy of so spread an electron depends on the cell. At its one k-point, the perfect crystal's lowest empty level lies 0.18 eV above the conduction-band bottom, and the electron gains up to 0.07 eV by exchange with itself.", "The remaining notes are on the crystal's structure and ground state.", "At its size, the gap in r²SCAN+rVV10 is typically 20 to 40% too narrow, by our tests, and can be under half the real one."], "on_the_method": {"known_error": "Twenty donors' levels were 0.13 eV from measured ones on average, but the eight deeper than 0.1 eV were 0.3 off and the worst 1.2."}}, "run_times": {"this_property": ["Our DFT code, r²SCAN single point, 2 runs (5 atoms): 6 s (50 k-points) and 8 s (338 k-points) on 4 vCPUs (AMD EPYC).", "Our DFT code, r²SCAN single point with band energies, 2 runs (5 atoms, 121 k-points): 9 s (bands at 95 k-points) and 9 s (bands at 34 k-points) on 4 vCPUs (AMD EPYC).", "Our DFT code, HSE06 single point with band energies (5 atoms, 100 k-points, bands at 3 k-points): 80 s on 16 vCPUs (Intel Xeon).", "Our DFT code, r²SCAN single point with band energies (5 atoms, 98 k-points, bands at 4 k-points): 9 s on 4 vCPUs (Intel Xeon).", "Our DFT code, r²SCAN DFPT Γ-point phonons, permittivity and Born charges with their ground state (5 atoms, 338 k-points, further k-points of its own for the field's response): 88 s on 16 vCPUs (Intel Xeon).", "pydefect, finite-size charge corrections, 9 runs: 2 to 3 s each on 4 vCPUs (AMD EPYC), summing to 22 s.", "Its runs, timed or not, include those on the perfect crystal, and the semilocal search for the defect's structures."]}}